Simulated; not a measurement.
{"defect": "a vacancy of O", "passivant": "Cl", "place": "2.3 Å into the amorphous InGaZnO₄ from interface 1, amorphous InGaZnO₄ under amorphous SiO₂", "stack": "amorphous SiO₂ on amorphous InGaZnO₄ (model 2)", "series": ["the passivants of one O vacancy (at O106, a vacancy of O) in a stack of amorphous SiO₂ on amorphous InGaZnO₄ (model 2), by the passivant", "Cl at the O vacancy of amorphous InGaZnO₄ in a stack of amorphous SiO₂ on amorphous InGaZnO₄ (model 2), by its depth at interface 1, amorphous InGaZnO₄ under amorphous SiO₂"], "model": "The clean cell has 245 atoms and is 11.0 × 11.0 Å in the plane. It repeats 14 Å of amorphous InGaZnO₄ and 13 Å of amorphous SiO₂, with no vacuum. The periodic stack has 14 Å of amorphous InGaZnO₄ and 13 Å of amorphous SiO₂, with two abrupt interfaces and no hydrogen. Both glasses were melted and quenched together, with walls to keep their cations from mixing, on the learned potential NEP89, and then annealed on the learned potential PET-MAD, while a restraint kept the layers from polarising along the normal. This one was chosen from 8 that r²SCAN relaxed, by their energies, gaps, built-in fields and odd coordinations. r²SCAN aged it by keeping whichever of 280 local disturbances lowered it, and relaxed its atoms and its period at a fixed area. It is one model of many possible local structures.", "method": "Plane-wave PAW DFT in our DFT code, with waves that fade out about a cutoff of 510 eV and end at 561, the one k-point (¼, ¼, ¼) and 0.01 eV of Gaussian smearing. The meta-GGA r²SCAN and the screened hybrid HSE06 each relaxed all the atoms, at a fixed lattice. The learned potential PET-MAD, which knows no charge, relaxed 52 starts of the bare defect and 50 with the passivant, and proposed their forms. Rough neutral single points, and then the relaxed states' orbitals, suggested which charges could be stable with the Fermi level between about -0.2 and 2.9 eV on HSE06's scale below. No charge past ±4 was tried, nor past ±2 in a cell that differs from the clean one only by an O atom or an added H. r²SCAN relaxed the likeliest forms, and any that were built by rule, with the charge +2, +1, 0 or −1 when bare and +1 or 0 with the passivant. In each charge that the bare defect or the passivated one held, it also relaxed any new form among the lowest two that another learned potential found from those forms and 32 or more distortions. For the bare and the passivated defect that search had two rounds, whose starts and forms are counted together, repeats included. The second had more and other distortions, and handed up to twice as many forms to r²SCAN. In the end, in the model of the images, one Gaussian and its dipole were replaced, unless that gave a lower energy, by three Gaussian charges of either sign, at the defect's centre and 4 Å above and below it, which add up to its own and are fitted to the far atoms' potential. The forms were then ranked again. HSE06 relaxed the lowest of them, and further starts. Each charge's lowest state was then solved again with a free spin and a search for lower electronic states. A charge counts only if it stays at the defect, and its periodic images are removed by this study's own solution of Komsa and Pasquarello's model for layered dielectrics. The single points are only of the charges that HSE06 holds. So small a cell can't show a shallow level. A layer's band edges are calculated apart, in the same functional on a k-mesh, and lined up by the potential at its inner atoms. They are the bulk material's, and lack a thin layer's confinement, though a monolayer's are those of the lone sheet. A crystal's have r²SCAN's shift from spin–orbit coupling, which nothing else has, and a glass's lie in the tails of its bands. No energy has vibrations or temperature.", "known_errors": "Against 10 measured activation energies of H₂'s reaction with dangling bonds and of the H's loss, with zero-point terms, HSE06 was 0.35 eV off on average (16% of their size). That missed our marks, but beat predicting no change between like cases. The others' mean misses were: HISS 0.36 eV (17%), r²SCAN 0.39 eV (18%). At the Si and Ge of a channel, its barriers counted from H₂ in the gas were on average 0.33 eV too low (21%), and its energies to free an H atom 0.48 eV too high (18%). Some of the measured barriers count from H₂ dissolved in the oxide, which could move that first error by 0.1 eV (6%) either way. Those are all in Si, SiGe, SiC or SiO₂, and no other material's, passivant's or step's energy was checked. r²SCAN's anharmonic X–H stretches were on average 2.6% from 12 measured ones, some of them on free surfaces. That failed our check, as it did no better between like cases than predicting no change. Against 10 measured levels of dangling bonds at Si and SiC under SiO₂, HSE06 was 0.58 eV off on average (28% of the gap). That failed our check, as it did no better between like cases than predicting no change. On Si its +1/0 levels were on average 0.31 eV too low (28%), and its 0/−1 levels 0.13 eV too high (12%). On SiC those of a C adatom over a second-layer C, which may not be the measured centre, were 2.01 eV too high (62%). Against 46 measured levels of main-group defects in bulk crystals, placed in the middle of such stacks' channels, HSE06 gave a value for 43, and was 0.13 eV off on average (7% of the gap). That missed our marks, but beat predicting no change between like cases. Against 24 measured levels of transition metals placed likewise, HSE06 was 0.18 eV off on average (13% of the gap). That passed our check. Against 9 measured levels in insulators, which are less surely assigned, HSE06 gave a value for 7, and was 0.54 eV off on average (8% of the insulator's calculated gap), mostly too low. That missed our marks, but beat predicting no change between like cases. Against 36 measured valence offsets at insulators, HSE06 was 0.73 eV off on average (36% of their size), mostly too low. That missed our marks, but beat predicting no change between like cases. HSE06's isotropic hyperfine couplings were a median of 22% from 9 measured ones. That missed our marks, but beat predicting no change between like cases. This stack's HSE06 barrier for holes from amorphous InGaZnO₄ into amorphous SiO₂, as a mean over its interfaces, is 0.48 eV (30%) under one laboratory's measurement. A 4×4 k-mesh moved r²SCAN's formation energies of seven defects by up to 0.03 eV (about 1%) in a stack on Si that is 12 Å wide, and a Si vacancy's by 0.18 eV (about 5%) in one of 11 Å. The search for forms had one round unless the method says two, and it can miss a lower one, above all in a glass. After one round, a harder search put some charge over 0.1 eV lower in r²SCAN in 18 of 70 random defects, by 0.55 eV on average (19% of those formation energies) and up to 1.3. After two, a third round did so in 8 of 50 others, by 0.47 eV on average (23% of those formation energies) and up to 1.0. A state with fewer than two unpaired electrons had our DFT code's light search for lower electronic states, and its standard one lowered none of 180 such states. In 139 defects, VASP's r²SCAN levels on the same structures differed by 0.02 eV on average (0.8% of the first layer's HSE06 gap). In 73 cases drawn at random, a wider search from another seed found a passivated form over 0.1 eV lower in r²SCAN for 21, by up to 3.44 eV (74% of its binding energy). In 69 cases, VASP's r²SCAN binding energy on the same structures differed by 0.03 eV on average (0.5%).", "notes": ["Where a charge has rebonded, that goes into its binding and reaction energies too.", "Bare: In HSE06's charge +2 every held start rebonded, so that the defect left the site at which it was made, or spread into the glass. A level to a charge that stayed includes that rearrangement, which needn't be undone when the carrier returns.", "Bare: In HSE06 these atoms have left their sites in the clean stack, by up to 3.5 Å: in charge 0, Ga19 and Zn44. The energies and levels of such a charge include that rearrangement.", "Bare: In charge 0 the atoms ended in different forms in HSE06 and r²SCAN, so part of their difference is one of structure.", "Bare: No vacancy was annealed. An ionic glass can close up around an ionised one, so charge +2 may reach lower forms, which would raise its levels. In two bulk cells of amorphous IGZO, anneals gained 0.5 to 0.9 eV, though much of that may have been the glass's own ageing.", "Bare: A level within about 1 eV of an edge of amorphous InGaZnO₄ may be that of a carrier which the glass traps by itself, beside the defect.", "Bare: At a level outside the gap of amorphous InGaZnO₄, one of the two charges would in time give its carrier to those bands. It stays at the defect here, since this thin cell's gap is wider or its own atoms hold it.", "With the passivant: None of the other charges that were tried gave HSE06 a deep level in that range. This cell can't show a shallow level.", "Bare: In HSE06's charge +2 the atoms that have moved or rebonded reach nearly or right across the cell, so that form may need its own periodic images. "], "conventions": "Edges, levels and orbitals count from each functional's own valence edge of amorphous InGaZnO₄, where that layer comes nearest to the bare defect. A built-in field makes that edge vary with depth, which moves any energy that changes the charge. A binding energy is what it takes to remove the passivant, and a reaction energy is negative where passivation gives energy off. An energy at an edge or at mid-gap has the Fermi level there in amorphous InGaZnO₄, and each defect in its lowest held charge. Atoms keep their numbers in the clean stack, added ones follow those, and z runs across the layers. Each near atom is at its periodic image nearest the defect, so a bond may cross the cell's edge. An IAO charge is an atom's charge in our DFT code's intrinsic atomic orbitals.", "band_edges_eV": {"HSE06": {"amorphous InGaZnO₄": {"valence": 0.0, "conduction": 2.62}, "amorphous SiO₂": {"valence": -1.46, "conduction": 6.01}}, "r²SCAN": {"amorphous InGaZnO₄": {"valence": 0.0, "conduction": 1.51}, "amorphous SiO₂": {"valence": -1.45, "conduction": 4.92}}}, "binding_energy_eV": {"against a free Cl atom": {"with both in charge +1": {"HSE06": 3.66, "r²SCAN": 3.88}, "at the valence edge": {"HSE06": -0.71, "r²SCAN": 0.72}, "at mid-gap": {"HSE06": 0.6, "r²SCAN": 1.47}, "at the conduction edge": {"HSE06": 1.91, "r²SCAN": 2.23}}}, "reaction_energy_at_mid-gap_eV": {"exchanging atoms with Cl₂ molecules": {"HSE06": 0.71, "r²SCAN": -0.18}, "from HCl, giving off 1/2 H₂": {"HSE06": 1.69, "r²SCAN": 0.79}}, "effect on the gap of amorphous InGaZnO₄": {"bare, it has the charge +2 across the gap, as a fixed charge or an ionised donor; with the passivant, it has the charge +1 across the gap, as a fixed charge or an ionised donor": ["HSE06", "HISS", "r²SCAN"]}, "lowest_held_charges_as_the_Fermi_level_rises_through_that_gap": {"bare": {"HSE06": ["+2"], "r²SCAN": ["+2"]}, "passivated": {"HSE06": ["+1"], "r²SCAN": ["+1"]}}, "charge_transition_levels_eV": {"bare": {"+2/+1, which are never the lowest together in HSE06": {"HSE06": 4.37, "r²SCAN": 3.16}, "+2/0": {"HSE06": 3.17, "r²SCAN": 2.17}, "+1/0, which are never the lowest together in HSE06": {"HSE06": 1.97, "r²SCAN": 1.19}}, "passivated": "No deep level was found."}, "agreement_of_the_functionals": {"spread_of_the_binding_energy_at_mid-gap": "0.87 eV, or 145% of HSE06's binding energy", "all_give_the_reaction_with_the_elements_one_sign": false, "all_give_one_effect_on_the_gap": true}, "bare_at_mid-gap_in_HSE06": [{"charge": "+2", "net_spin_moment_mu_B": 0, "atoms": [{"atom": "Ga19", "bonds_angstrom": {"O107": 1.832, "O126": 1.833, "O127": 1.843, "O202": 1.94}, "bond_angles_degrees": [91.3, 103.9, 105.6, 108.4, 122.3, 122.8], "iao_charge": 1.1, "iao_charge_in_the_clean_stack": 1.09}, {"atom": "Zn44", "bonds_angstrom": {"O224": 1.899, "O126": 1.932, "O186": 1.951, "O234": 2.079}, "bond_angles_degrees": [81.3, 102.8, 105.0, 114.7, 120.6, 129.0], "iao_charge": 1.53, "iao_charge_in_the_clean_stack": 1.53}, {"atom": "In33", "bonds_angstrom": {"O126": 2.053, "O79": 2.096, "O78": 2.115, "O122": 2.149, "O241": 2.151}, "iao_charge": 1.28, "iao_charge_in_the_clean_stack": 1.25}, {"atom": "Ga6", "bonds_angstrom": {"O120": 1.81, "O131": 1.831, "O113": 1.875, "O202": 1.97}, "bond_angles_degrees": [84.8, 89.7, 111.9, 112.1, 121.4, 131.3], "iao_charge": 1.1, "iao_charge_in_the_clean_stack": 1.08}, {"atom": "O126", "bonds_angstrom": {"Ga19": 1.833, "Zn44": 1.932, "In33": 2.053}, "bond_angles_degrees": [110.9, 120.1, 122.1], "iao_charge": -0.96, "iao_charge_in_the_clean_stack": -0.93}, {"atom": "In32", "bonds_angstrom": {"O107": 2.054, "O82": 2.08, "O105": 2.137, "O96": 2.175, "O234": 2.29}, "iao_charge": 1.21, "iao_charge_in_the_clean_stack": 1.21}, {"atom": "O186", "bonds_angstrom": {"Si157": 1.653, "Zn44": 1.951, "Zn56": 2.098}, "bond_angles_degrees": [91.5, 110.9, 123.1], "iao_charge": -1.14, "iao_charge_in_the_clean_stack": -1.03}, {"atom": "In34", "bonds_angstrom": {"O98": 1.987, "O222": 2.086, "O78": 2.149, "O183": 2.196, "O82": 2.289}, "iao_charge": 1.3, "iao_charge_in_the_clean_stack": 1.29}], "distances_across_the_defect_angstrom": {"Ga19–Zn44": 3.26, "Zn44–In33": 3.28, "Ga19–In33": 3.4}, "new_bonds_angstrom": {"Ga6–O202": 1.97, "Ga19–O126": 1.83, "In28–O134": 2.2, "In32–O96": 2.17, "In33–O126": 2.05, "In36–O192": 2.13, "Zn44–O126": 1.93, "Zn53–O92": 2.14, "Zn56–O186": 2.1, "Zn59–O131": 2.07, "Zn60–O66": 2.17}, "broken_bonds_angstrom": {"Ga6–O126": 3.47, "In32–O126": 4.05, "In33–O186": 3.16, "In34–O192": 3.2, "In36–O87": 3.4, "In38–O96": 3.24, "Zn48–O126": 4.79, "Zn53–O73": 3.4, "Zn56–O131": 3.07, "Zn60–O107": 3.48}, "largest_move_of_a_host_atom_angstrom": {"within 5 Å": 3.37, "beyond": 1.25}, "included_correction_for_periodic_images_eV": 0.31}], "passivated_in_HSE06": [{"charge": "+1", "net_spin_moment_mu_B": 0, "atoms": [{"atom": "Cl246", "bonds_angstrom": {"Zn44": 2.334, "Ga19": 2.393, "In33": 2.53}, "bond_angles_degrees": [89.8, 112.7, 118.1], "iao_charge": -0.23}], "new_bonds_angstrom": {"Ga19–Cl246": 2.39, "In33–Cl246": 2.53, "Zn44–Cl246": 2.33}, "largest_move_of_a_host_atom_angstrom": {"within 5 Å": 0.47, "beyond": 0.19}, "included_correction_for_periodic_images_eV": 0.07, "near_atoms_angstrom": {"Cl246": [0.0, 0.0, 0.0], "Zn44": [1.65, -1.34, 0.96], "Ga19": [-0.13, 0.1, -2.39], "In33": [1.09, 2.05, 1.0], "O202": [-1.52, 1.22, -2.14], "O113": [-2.71, 1.13, 0.31], "O126": [-1.98, -1.9, -1.14], "O186": [2.52, 0.25, 1.64], "Ga6": [-2.94, -0.66, -0.26], "O234": [1.73, -2.4, -0.77], "O241": [-0.35, 1.7, 2.54], "O224": [0.58, -2.76, 1.59], "In28": [-2.18, 0.54, 2.36], "O78": [-0.38, 3.29, 0.02], "Ga17": [-1.99, 2.54, -0.77], "O127": [1.5, 0.71, -2.88], "O107": [-0.28, -1.56, -3.03]}}], "charges_tried_and_not_held_with_the_passivant": {"HSE06": {"0": "an electron lay in the stack's own empty states, wholly or in part"}, "r²SCAN": {"0": "an electron lay in the stack's own empty states, wholly or in part"}}, "run_times": ["r²SCAN relaxation in our DFT code, 27 runs (244 to 245 atoms): 64 to 612 s each on 16 vCPUs (AMD EPYC, AMD EPYC 9755, AMD EPYC 9R45, Intel Xeon, Intel Xeon 6975P-C, Intel Xeon Platinum 8259CL, Intel Xeon Platinum 8375C).", "search of the defect's forms with the learned potential PET-MAD, 4 runs (244 to 245 atoms): 197 to 677 s each on 16 vCPUs (AMD EPYC).", "r²SCAN single point with a search for lower states in our DFT code, 6 runs (244 to 245 atoms): 119 to 374 s each on 16 vCPUs (AMD EPYC, AMD EPYC 9755, Intel Xeon).", "r²SCAN rough single points on the proposed forms in our DFT code, 7 runs (244 to 245 atoms): 55 to 162 s each on 16 vCPUs (AMD EPYC, AMD EPYC 9755, AMD EPYC 9R45, Intel Xeon 6975P-C).", "relaxations with a learned potential, and not DFT, 8 runs (244 to 245 atoms): 8 to 15 s each on one shared H100.", "HSE06 relaxation in our DFT code, 2 runs (245 atoms): 499 to 1,143 s each on 16 vCPUs (AMD EPYC, Intel Xeon 6975P-C).", "HSE06 single point with a search for lower states in our DFT code, 4 runs (244 to 245 atoms): 34 to 50 s each on one H200.", "HSE06 relaxation in our DFT code, 5 runs (244 atoms): 25 to 36 s each on one H200.", "HSE06 relaxation in our DFT code (245 atoms): 874 s on 32 vCPUs (AMD EPYC 9755).", "HSE06 single point with a search for lower states in our DFT code (245 atoms): 1,056 s on 32 vCPUs (Intel Xeon).", "HISS single point with a search for lower states in our DFT code, 4 runs (244 to 245 atoms): 60 to 92 s each on one H200.", "TASK single point with a search for lower states in our DFT code, 4 runs (244 to 245 atoms): 170 to 432 s each on 16 vCPUs (AMD EPYC, Intel Xeon).", "HISS single point with a search for lower states in our DFT code (245 atoms): 694 s on 32 vCPUs (AMD EPYC)."]}